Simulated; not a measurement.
{"material": "amorphous C₆₄H₃₆ at 1.997 g/cm³", "family": "covalent amorphous films", "design": {"base": "C", "second": "H", "second_percent": 36, "third": null, "third_percent": 0, "fourth": null, "fourth_percent": 0, "packing": 76}, "nominal_atomic_percent": {"C": 64.0, "H": 36.0}, "method": "One cell of this glass, which learned potentials quenched from the melt and DFT then relaxed. One cell's values scatter about the glass's. Springs hindered gas molecules from forming while it was hot, and where there is Si they also hinder any O from bonding to C or H. The density is an input. So fast a quench leaves far more dangling bonds than a real film has, and the composition may really crystallise or unmix. VASP then calculated the cells in r²SCAN+rVV10 at one k-point, without spin. A cell counts as relaxed if no force is over 0.15 eV/Å. A learned potential proposes how the ions follow a strain or a field, and directions in which it slides are pinned. That can leave one cell's modulus a fifth too high. The moduli are Voigt's averages, an upper bound. Neighbours are counted within 0.4 Å of the sum of their covalent radii but not across four-membered rings, and their means are over the atoms other than hydrogen. The mean bond length averages each kind of bond's median, and leaves out bonds to hydrogen. The formation energy is from the elements' crystals and molecules, whose runs had their own cutoff and k-meshes, with no correction. The electrons' responses are plain r²SCAN's. The spectrum is of independent electrons on a finer mesh, with the empty bands raised by HSE06's shift. The index is at 633 nm, from ε∞ in a finite field, with that spectrum's dispersion. A defect's absorption can pull a cell's index below √ε∞.", "check_against_measurements": {"summary": "Against measurements on deposited films, at their measured densities, this method's mean error, and its root-mean-square error in a change, were: Young's modulus 15% high and 31% (9 cases, and 4 with no value); index 31% high and 76% (10 cases, and 7 with no value); dielectric constant κ 4% low and 23% (13 cases, and 1 with no value). Over amorphous materials of all sorts, they were 1% high and 2% for 50 bond lengths, and 1% high and 13% for 53 coordination numbers. The index did no better than predicting no change. No formation energy or thermal conductivity was compared.", "properties": {"Young's modulus": {"bar": "missed, with an error in a change of 31%, against a bar of 22% and 143% for predicting no change", "least_change_taken_as_resolved": "37%"}, "dielectric constant κ": {"bar": "missed, with an error in a change of 23%, against a bar of 15% and 40% for predicting no change", "least_change_taken_as_resolved": "27%"}, "mean bond length": {"bar": "missed, with an error in a change of 2.7% among films, against a bar of 2% and 22% for predicting no change", "least_change_taken_as_resolved": "4%"}, "mean coordination number": {"bar": "missed, with an error in a change of 13% (15% among films), against a bar of 10% and 69% for predicting no change", "least_change_taken_as_resolved": "17%"}}, "failed": {"refractive index": "an error in a change of 76%, against a bar of 3.5% and 18% for predicting no change"}}, "atoms_in_the_cell": {"C": 86, "H": 48}, "density_g_per_cm3": 1.997, "youngs_modulus_gpa": 192.762, "mean_coordination": 3.465, "mean_bond_length_angstrom": 1.485, "formation_energy_ev_per_atom": 0.187, "pressure_gpa": 5.004, "bulk_modulus_gpa": 133.748, "shear_modulus_gpa": 76.505, "failures": [], "structure_from_the_learned_potential": {"cubic_cell_side_angstrom": 9.652, "positions_angstrom": {"C": [[6.169, 4.348, 7.354], [0.576, 8.997, 8.43], [3.852, 3.953, 6.568], [7.653, 6.809, 0.028], [0.331, 3.386, 6.258], [2.696, 2.023, 2.443], [1.065, 6.75, 7.232], [9.346, 6.313, 7.849], [1.8, 8.349, 2.849], [9.421, 1.098, 5.638], [7.462, 7.336, 4.181], [6.146, 2.047, 6.532], [0.416, 2.428, 5.105], [7.221, 7.526, 1.156], [6.124, 7.207, 3.555], [0.7, 9.125, 2.25], [7.726, 3.802, 5.458], [5.682, 2.203, 2.398], [3.037, 3.889, 0.865], [2.45, 2.186, 7.134], [8.351, 9.442, 0.198], [3.451, 9.615, 8.096], [3.756, 2.613, 6.94], [6.663, 9.222, 6.724], [8.72, 7.185, 8.866], [4.168, 1.337, 4.245], [2.898, 0.929, 3.537], [4.148, 5.756, 9.178], [2.902, 9.043, 3.26], [5.034, 3.518, 2.235], [5.333, 8.465, 3.475], [9.108, 8.536, 9.063], [0.248, 9.38, 5.243], [7.962, 1.232, 5.209], [1.554, 3.415, 7.095], [2.511, 7.585, 9.002], [2.492, 9.117, 7.076], [5.087, 7.904, 8.598], [0.525, 6.248, 2.111], [4.004, 8.227, 3.673], [8.581, 1.197, 0.094], [0.038, 4.814, 2.307], [8.283, 6.359, 4.548], [2.866, 1.519, 1.123], [1.619, 6.814, 3.008], [3.441, 3.512, 2.325], [9.057, 4.285, 3.549], [5.349, 3.969, 0.792], [2.15, 0.859, 7.664], [3.766, 6.796, 4.056], [0.076, 1.603, 9.064], [2.953, 6.045, 2.997], [6.438, 3.481, 6.218], [5.845, 0.008, 2.959], [0.915, 0.674, 8.454], [7.639, 2.158, 0.671], [5.142, 6.326, 4.327], [6.739, 1.619, 1.59], [7.458, 8.916, 1.164], [2.24, 5.795, 7.501], [6.784, 0.217, 1.943], [6.936, 0.991, 6.239], [1.591, 8.098, 7.841], [4.718, 0.518, 7.739], [5.82, 9.178, 8.019], [2.929, 6.234, 8.557], [8.196, 4.895, 4.395], [8.863, 4.112, 6.479], [5.236, 1.238, 3.256], [5.338, 6.584, 8.954], [6.323, 6.743, 2.086], [5.566, 5.588, 5.343], [3.0, 2.551, 0.154], [9.176, 2.833, 3.893], [5.14, 4.53, 6.245], [8.585, 5.226, 7.411], [6.712, 5.789, 9.163], [4.885, 1.726, 7.149], [4.162, 4.681, 0.326], [3.717, 8.494, 9.081], [2.925, 4.523, 3.356], [7.672, 3.554, 0.239], [7.11, 5.438, 7.716], [6.658, 4.461, 0.32], [2.495, 4.591, 6.625], [7.867, 2.581, 4.561]], "H": [[6.859, 6.352, 7.172], [5.333, 6.654, 1.635], [8.544, 3.862, 9.327], [2.156, 4.891, 5.629], [2.08, 4.401, 0.785], [1.257, 3.723, 8.102], [4.066, 2.349, 4.625], [9.363, 2.187, 3.034], [6.123, 8.686, 5.933], [9.301, 6.885, 2.175], [0.701, 0.51, 2.575], [7.61, 8.692, 6.846], [9.449, 1.166, 6.715], [9.497, 8.666, 5.959], [3.426, 6.188, 2.025], [5.277, 3.003, 0.264], [3.929, 8.829, 0.452], [2.207, 2.543, 9.066], [5.395, 4.254, 2.963], [3.54, 4.385, 4.241], [1.979, 7.564, 0.299], [3.185, 6.733, 4.987], [0.838, 6.305, 1.067], [2.832, 8.988, 6.06], [1.918, 4.245, 3.664], [6.456, 9.587, 8.81], [4.365, 0.68, 5.087], [6.734, 5.735, 2.14], [3.855, 2.379, 9.145], [7.787, 0.522, 4.394], [9.52, 9.101, 4.276], [1.313, 9.254, 5.219], [6.605, 5.735, 5.506], [9.236, 6.686, 4.944], [0.819, 9.143, 1.17], [2.077, 1.02, 4.235], [1.469, 2.335, 4.874], [0.925, 6.836, 6.153], [5.74, 3.825, 8.183], [7.027, 2.643, 3.878], [1.656, 2.388, 2.565], [2.862, 0.471, 0.904], [9.367, 8.716, 2.435], [7.807, 8.348, 4.32], [8.919, 4.697, 1.541], [0.797, 4.098, 2.008], [1.247, 6.708, 4.04], [0.288, 2.654, 9.029]]}}, "structure_relaxed_by_dft": {"cubic_cell_side_angstrom": 9.652, "positions_angstrom": {"C": [[6.142, 4.375, 7.322], [0.566, 8.975, 8.452], [3.833, 3.939, 6.533], [7.634, 6.803, 0.007], [0.313, 3.409, 6.25], [2.64, 2.025, 2.471], [1.064, 6.748, 7.232], [9.344, 6.303, 7.84], [1.761, 8.364, 2.88], [9.429, 1.108, 5.651], [7.424, 7.352, 4.173], [6.132, 2.064, 6.511], [0.433, 2.438, 5.114], [7.181, 7.526, 1.133], [6.097, 7.211, 3.526], [0.665, 9.151, 2.277], [7.722, 3.824, 5.426], [5.664, 2.216, 2.416], [3.105, 3.743, 0.804], [2.419, 2.309, 7.485], [8.331, 9.439, 0.195], [3.427, 9.635, 8.105], [3.757, 2.665, 6.984], [6.643, 9.23, 6.681], [8.703, 7.179, 8.86], [4.164, 1.342, 4.274], [2.877, 0.943, 3.591], [4.139, 5.752, 9.192], [2.856, 9.058, 3.305], [5.022, 3.536, 2.275], [5.295, 8.467, 3.455], [9.092, 8.524, 9.076], [0.224, 9.367, 5.269], [7.97, 1.249, 5.202], [1.481, 3.522, 7.128], [2.504, 7.589, 9.003], [2.47, 9.127, 7.061], [5.081, 7.899, 8.551], [0.519, 6.262, 2.071], [3.975, 8.236, 3.68], [8.602, 1.192, 0.135], [0.056, 4.817, 2.261], [8.258, 6.372, 4.52], [3.007, 1.424, 1.177], [1.58, 6.823, 3.007], [3.392, 3.486, 2.33], [9.063, 4.289, 3.507], [5.369, 4.002, 0.834], [2.157, 0.828, 7.73], [3.736, 6.799, 4.05], [0.13, 1.584, 9.156], [2.915, 6.058, 2.99], [6.406, 3.504, 6.174], [5.814, 0.012, 2.937], [0.941, 0.636, 8.529], [7.638, 2.167, 0.698], [5.115, 6.335, 4.306], [6.706, 1.63, 1.582], [7.41, 8.909, 1.139], [2.255, 5.816, 7.491], [6.741, 0.21, 1.934], [6.923, 1.013, 6.214], [1.577, 8.093, 7.838], [4.696, 0.525, 7.707], [5.806, 9.18, 7.974], [2.92, 6.236, 8.571], [8.189, 4.906, 4.341], [8.831, 4.127, 6.452], [5.223, 1.257, 3.268], [5.325, 6.583, 8.938], [6.313, 6.718, 2.077], [5.552, 5.579, 5.297], [3.393, 2.339, 0.31], [9.196, 2.836, 3.878], [5.151, 4.512, 6.187], [8.569, 5.24, 7.378], [6.699, 5.785, 9.135], [4.865, 1.749, 7.143], [4.169, 4.655, 0.315], [3.726, 8.488, 9.052], [2.872, 4.535, 3.337], [7.676, 3.55, 0.231], [7.09, 5.457, 7.692], [6.665, 4.47, 0.317], [2.478, 4.627, 6.612], [7.885, 2.591, 4.545]], "H": [[6.837, 6.371, 7.14], [5.329, 6.563, 1.623], [8.543, 3.823, 9.291], [2.153, 4.939, 5.613], [2.085, 4.074, 0.574], [1.104, 3.915, 8.075], [4.063, 2.353, 4.658], [9.379, 2.174, 3.026], [6.098, 8.708, 5.877], [9.286, 6.891, 2.112], [0.644, 0.516, 2.662], [7.59, 8.696, 6.809], [9.453, 1.178, 6.733], [9.446, 8.678, 6.001], [3.375, 6.204, 2.007], [5.324, 3.013, 0.335], [3.969, 8.777, 0.43], [2.473, 2.54, 8.557], [5.357, 4.257, 3.033], [3.492, 4.387, 4.223], [1.99, 7.596, 0.316], [3.158, 6.739, 4.986], [0.869, 6.317, 1.034], [2.836, 8.976, 6.053], [1.865, 4.265, 3.653], [6.43, 9.603, 8.772], [4.384, 0.68, 5.109], [6.782, 5.732, 2.164], [4.023, 2.147, 9.12], [7.799, 0.531, 4.39], [9.479, 9.084, 4.305], [1.284, 9.195, 5.241], [6.6, 5.722, 5.428], [9.182, 6.707, 4.986], [0.834, 9.237, 1.203], [2.073, 1.024, 4.315], [1.497, 2.368, 4.899], [0.913, 6.833, 6.148], [5.694, 3.846, 8.143], [7.054, 2.645, 3.853], [1.581, 2.305, 2.5], [3.084, 0.36, 1.07], [9.333, 8.715, 2.419], [7.738, 8.365, 4.375], [8.945, 4.686, 1.487], [0.838, 4.119, 1.971], [1.184, 6.684, 4.03], [0.413, 2.626, 9.165]]}}, "run_times": ["melt and quenches on learned NEPs in LAMMPS, and an anneal on PET-MAD-S 1.6, 6 runs (133 to 134 atoms): 9,859 to 14,069 s each on 4 vCPUs (AMD EPYC).", "r²SCAN+rVV10 relaxation in VASP, 5 runs (133 to 134 atoms): 375 to 841 s each on 16 vCPUs (AMD EPYC, Intel Xeon).", "r²SCAN response to a field in VASP, with no result, 2 runs: 50 to 346 s each on 16 vCPUs (AMD EPYC, Intel Xeon).", "r²SCAN+rVV10 elastic constants in VASP, 5 runs (133 to 134 atoms): 751 to 1,592 s each on 16 vCPUs (AMD EPYC, Intel Xeon).", "HSE06 levels in VASP, 3 runs (133 to 134 atoms): 65 to 921 s each on 16 vCPUs (AMD EPYC, Intel Xeon).", "r²SCAN optical spectrum in VASP, 3 runs (133 to 134 atoms): 309 to 435 s each on 16 vCPUs (AMD EPYC).", "r²SCAN response to a field in VASP (134 atoms): 2,471 s on 16 vCPUs (AMD EPYC).", "a step, with no result: 3,736 s on 16 vCPUs (Intel Xeon)."]}